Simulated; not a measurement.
{"formula": "PbGd2Br2", "space_group": "P-3m1", "property": "magnetic ordering temperature, exchange couplings and magnons", "method": {"name": "r²SCAN+rVV10 fit to collinear orders' energies, with a classical Monte Carlo", "program": "The DFT code and UppASD 6.0.2", "known_error": "Our tests had too few crystals with such spins to give its error."}, "notes": ["These values belong to the calculated collinear order, which may well not be the real one, and another order would have others.", "The couplings are from the energies of collinear orders, with the relaxed crystal held. 21 runs were made, in cells of up to 20 atoms. The k-meshes have 36 to 144 points.", "The Curie–Weiss temperature is much rougher than an ordering temperature, and can have the wrong sign where couplings compete.", "A coupling's neighbours are the number of such pairs that an atom of its first site has, on average.", "With the same couplings, quantum spins S would have mean-field and Curie–Weiss temperatures (S + 1)/S times as large as these classical ones.", "The model leaves out the spins' dipolar energy, which matters where they order at a few kelvin.", "The values leave out spin–orbit coupling.", "The remaining notes are on the crystal's structure and ground state.", "Without spin–orbit coupling, the gap in r²SCAN+rVV10 of a compound of Pb, Bi or Po can be far wider than the real one, as it is in PbTe and Bi₂Te₃.", "With spin–orbit coupling a gap in r²SCAN+rVV10 is usually too narrow, so it needn't be nearer the real one than the gap without.", "r²SCAN+rVV10 can choose the wrong magnetic order, or give one to a crystal that really has none."], "caution": "Some of these results are doubtful; see the notes after them.", "values": {"neel_temperature_K": null, "mean_field_temperature_K": null, "curie_weiss_temperature_K": -99, "model_keeps_the_order": null, "magnon_bandwidth_meV": null, "mean_spins_with_what_they_induce_μB": {"Gd": 7.0}, "chief_couplings": [{"pair": "Gd–Gd", "distance_Å": 4.34, "neighbours": 3, "spins": "opposed", "J_meV": -2.63}, {"pair": "Gd–Gd", "distance_Å": 4.34, "neighbours": 6, "spins": "parallel", "J_meV": -1.07}, {"pair": "Gd–Gd", "distance_Å": 6.14, "neighbours": 3, "spins": "opposed", "J_meV": -3.9}, {"pair": "Gd–Gd", "distance_Å": 6.77, "neighbours": 3, "spins": "opposed", "J_meV": 0.15}]}, "structure": {"cell": {"a": 4.34, "c": 9.833}, "sites": [["Pb", "1a", 0, 0, 0], ["Gd", "2d", "1/3", "2/3", 0.1804], ["Br", "2d", "1/3", "2/3", 0.6519]], "relaxed_in": "r²SCAN+rVV10", "starting_structure": "a calculated one from the Alexandria database"}, "ground_state": {"method": "r²SCAN+rVV10", "program": "dft", "energy_above_hull_meV_per_atom": 43, "magnetic_order": "antiferromagnetic"}, "notes_on_the_results": {"notes": ["They are fitted to E = −Σ J e·e over pairs of unit vectors, so a positive J favours parallel spins. There are 7 couplings, out to 8.0 Å, which take in those of longer bonds. Of the couplings, 3 are too small to tell from none, and taken as none. The model lacks a coupling between spins two steps apart along a row of neighbours, at 8.7 Å. The fit misses the energies by 0.23 meV per spin, where those energies span 20 meV per spin. So large a misfit could hide weak couplings that matter, so the results are rough.", "All of one atom's couplings add up to: Gd +12.7 meV. In such a sum each counts as positive where it favours this order. In the model, parallel spins lie 19 meV per spin above this order, with the structure held.", "Cooled in UppASD, the model ends in another collinear order, 0.46 meV per spin below this order. That gain is 6.7% of the cooled state's energy. In that state the Gd–Gd pairs at 6.77 Å that are opposed in this order have a mean cosine of +1.00. The gain is under twice what the fit misses its own energies by, so it doesn't show which state is really lower.", "In a classical Monte Carlo (UppASD) the cooled state orders at 32 K, against 53 K in mean field. Since that state isn't the collinear order that was calculated, neither of its temperatures is given as a value."]}, "run_times": {"this_property": ["r²SCAN+rVV10 single point, 5 runs (spin-polarised): from 21 s (5 atoms, 144 k-points) to 35 s (10 atoms, 98 k-points) on 4 vCPUs (Intel Xeon), summing to 2.3 min.", "r²SCAN+rVV10 single point, 16 runs (spin-polarised): from 9 s (10 atoms, 60 k-points) to 26 s (20 atoms, 40 k-points) on 16 vCPUs, summing to 4.3 min.", "UppASD, classical Heisenberg Monte Carlo temperature scan with the model's ground state (2 spins and 15 couplings per cell, supercells of some thousands of spins): 24 s on 16 vCPUs (Intel Xeon).", "Together these used 84 vCPU-minutes."]}}